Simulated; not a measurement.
{"formula": "CaCuSF", "space_group": "P4/nmm", "property": "point defect", "of": {"defect": "S vacancy"}, "method": {"name": "HSE06 supercell at one k-point, with the atoms held where r²SCAN left them after a search in PBEsol, and corrected for its size", "program": "VASP 6.6.1, with our DFT code for the band gap and the permittivities, and pydefect 0.10.1 for the correction", "known_error": "Seven anion vacancies' levels were 0.5 eV from measured ones on average."}, "notes": ["Charges from +2 to −2 were calculated, in a supercell of 64 atoms whose images lie 10.7 Å apart. There, at one mean-value k-point, away from Γ, VASP relaxed twelve defect structures with PBEsol, and then, with r²SCAN, the best at each charge that the defect held. A relaxation stops, often at its first step in the second functional, once it is predicted to gain under 4 meV more in the first or 8 meV in the second, and that gain is counted. One that runs out of steps may have up to 50 meV left. The size correction (after Kumagai and Oba) uses a static permittivity of 12.2 to 14.8 by axis.", "Only the nearest neighbours are listed, so longer bonds may be left out.", "The remaining notes are on the crystal's structure and ground state.", "r²SCAN puts Cu's and Ag's filled d levels too high, so such a compound's gap is typically 0.6 to 1.1 eV too narrow, and can close."], "caution": "Some of these results are doubtful; see the notes after them.", "values": {"host_band_gap_eV": 2.9, "stable_charges": [2, 1, 0, -1, -2], "transition_levels": [{"charges": "+2/+1", "above_valence_band_eV": 0.45, "below_conduction_band_eV": 2.44}, {"charges": "+1/0", "above_valence_band_eV": 0.53, "below_conduction_band_eV": 2.37}, {"charges": "0/-1", "above_valence_band_eV": 2.83, "below_conduction_band_eV": 0.07}, {"charges": "-1/-2", "above_valence_band_eV": 2.83, "below_conduction_band_eV": 0.06}]}, "structure": {"origin_choice": 2, "cell": {"a": 3.784, "c": 8.382}, "sites": [["Ca", "2c", 0.25, 0.25, 0.3402], ["Cu", "2a", 0.75, 0.25, 0], ["S", "2c", 0.25, 0.25, 0.8247], ["F", "2b", 0.75, 0.25, 0.5]], "relaxed_in": "r²SCAN", "starting_structure": "a calculated one, made by putting other elements into a structure from the Materials Project or the Crystallography Open Database and relaxing it with the learned potential PET-OMat"}, "ground_state": {"method": "r²SCAN", "program": "our DFT code", "energy_above_hull_meV_per_atom": 3, "magnetic_order": "none"}, "notes_on_the_results": {"notes": ["VASP then ran HSE06 on five of the defect's structures and on the perfect cell, with the atoms held. Those are the states that were stable in r²SCAN or might become so, and the hybrid hasn't tested any other charge. The valence-band top is the perfect cell's highest level, moved by r²SCAN's step from its k-point to the true top, and the gap of 2.9 eV is HSE06's by our DFT code.", "As the Fermi level rises through the gap, the defect's charge goes from +2 to +1, then 0, then −1, then −2. (+2/+1) lies 0.45 eV above the valence-band top and 2.44 eV below the conduction-band bottom. (+1/0) lies 0.53 eV above the valence-band top and 2.37 eV below the conduction-band bottom. (0/−1) lies 2.83 eV above the valence-band top and 0.07 eV below the conduction-band bottom. (−1/−2) lies 2.83 eV above the valence-band top and 0.06 eV below the conduction-band bottom.", "Counting from the valence-band top, the study from r²SCAN's energies, in the same gap, has (+2/0) at 0.53 eV; (0/−1) at 2.70 eV; (−1/−2) at 2.76 eV. Not all of that study's levels are settled.", "At a charge of +2, its 4 nearest Cu (at first 2.40 Å away) move about 0.3 Å outwards. At a charge of +1, with one unpaired electron, its 4 nearest Cu (at first 2.40 Å away) move about 0.1 Å inwards. At a charge of 0, its 4 nearest Cu (at first 2.40 Å away) move about 0.25 Å inwards. At a charge of −1, with one unpaired electron and 54% of the atoms' spin on four Cu, its 4 nearest Cu (at first 2.40 Å away) move by up to 0.9 Å inwards. At a charge of −2, one Cu atom nearby moves 1.1 Å towards the site, and then has 3 Cu at 2.38 Å, 1 S at 2.49 Å and 2 Ca at 2.87 Å, while one other Cu atom moves 1.1 Å towards the site.", "That near the conduction-band bottom, and at so high a charge, (−1/−2) may not lie in the gap at all, given the error of the correction for the cell's size.", "The charges +1 and −1 are stable by 0.04 eV at most, which is within this method's error, so they may not all be stable. HSE06 often makes so wide a gap too narrow, by a few tenths of an eV or, in the widest, by over 2 eV, so levels may lie further from one edge or both than is given, and one just inside the true gap may be missed."]}, "run_times": {"this_property": ["Our DFT code, r²SCAN single point (8 atoms, 72 k-points): 7 s on 4 vCPUs (AMD EPYC).", "Our DFT code, HSE06 single point (8 atoms, 72 k-points): 14 s on 16 vCPUs (AMD EPYC).", "Our DFT code, r²SCAN single point with band energies (8 atoms, 144 k-points, bands at 4 k-points): 9 s on 4 vCPUs (AMD EPYC).", "Our DFT code, r²SCAN DFPT Γ-point phonons, permittivity and Born charges with their ground state (8 atoms, 128 k-points, further k-points of its own for the field's response): 27 s on 16 vCPUs (AMD EPYC).", "pydefect, finite-size charge corrections, 17 runs: 2 to 4 s each on 4 vCPUs (AMD EPYC), summing to 38 s.", "Its runs, timed or not, include those on the perfect crystal, and the semilocal search for the defect's structures."]}}